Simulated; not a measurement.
{"what": "The least recoil energy that knocks Si(CH₃)₃ off a surface, as in sputtering and in the ion step of plasma atomic layer etching", "surface": "amorphous SiO₂ with 2.1 OSiMe₃ and 2.1 OH per nm²", "kick": "It's given to the group Si(CH₃)₃, led by its Si, along the outward normal. All its atoms get the same velocity, whereas a real collision usually hits one. Of a recoil of the Si alone, only 38% would be the motion of the group as a whole, so its threshold could be quite different.", "series": "Other records change the material, its ending, the modifier, its coverage, the kicked atoms or the angle.", "method": "Born–Oppenheimer molecular dynamics in plane-wave PAW DFT, with r²SCAN in VASP, a cutoff of 400 eV and no dipole correction. It has Γ alone, Gaussian smearing of 0.08 eV, whose free energy it follows, and the PAW files C, H, O and Si.", "search": "The kicked atoms are given one common velocity, and the rest start still, at 0 K. Velocity Verlet moves them on VASP's forces, with no thermostat and a time step that keeps each move under about 0.1 Å. As bonds stretch, the electrons are solved again from spin-polarised starts, and a lower state is taken. A trial near the threshold then goes back to about where that state became the lower. The energy that it still gains is added to the outward motion of the kicked atoms and their ligands. A trial ends once the leading atom has turned back, or has come clear, with whatever it carries, by 2.5 Å more than the covalent radii's sum and at least 4 Å, or by 0.8 Å less once it's over the whole slab and pulled by under 0.2 eV/Å. One that does neither in 1.6 ps or 700 steps, or that nears the slab's next image, counts as not leaving. One that is clear counts as leaving if it has energy to spare. That is its kinetic energy along the normal, less the binding that remains and the numerical drift of the total energy, of which a hot molecule, or one with atoms that weren't kicked, is charged only its rise's share. The binding comes from the slab and the fragment calculated apart, each neutral and as it stands. Kicks are tried until one that takes it off and one that doesn't lie within 6%. That assumes that a stronger kick never does less, which can fail where the atom runs into others or can take them with it. Where that seemed likely, a weaker kick was tried too.", "limits": "This is one site and one direction, and counts only the first flight. What leaves is taken to be neutral, and the electrons stay in their lowest state that was found. Their total spin is free to change, which a real flight may be too quick for, and would then cost more. There are no vibrations, which would spread the threshold, and no spin–orbit coupling, which would lower it for a heavy open-shell atom. It isn't the ion energy at which sputtering begins, since an ion passes on only part of its energy, and that has to be turned outwards.", "check_against_measurements": "Three thresholds in r²SCAN were checked against electron-beam damage. A threshold's largest part is the energy to free an atom, which was checked by 24 elements' cohesive energies, without zero-point or spin–orbit terms. In r²SCAN those are a mean of 0.36 eV (6%) off, and the differences between elements 0.51 eV (25%), of which 94% have the right sign. The three thresholds meet the marks that were set beforehand, and those differences miss theirs, of 20%. Neither check has a surface of this sort, so it's unchecked.", "slab": "C₉H₃₆O₆₀Si₃₂, over 145 Å². The slab was cut from a glass that the learned potential PET-MAD-S 1.6 quenched from the melt, and that r²SCAN+rVV10 relaxed to zero stress. Its lower part is held, and the cut bonds there are capped with H or OH. That potential chose which silanols to condense, and annealed the top, and r²SCAN+rVV10 then chose among several forms. SiMe₃ took the place of H in half of the silanols. This is one patch of 1.5 nm² of one glass, whose sites differ from each other and from other patches'. It has strained small rings, and hollows about 5 Å deep. Its lattice is r²SCAN+rVV10's, from our DFT code. Its free atoms were relaxed in r²SCAN in VASP, to a largest force of 0.04 eV/Å.", "threshold_in_r²SCAN": {"eV": 11.4, "between_eV": [10.99, 11.59], "found": "where the spare energy vanishes, by interpolation", "the_Si_leaves_just_above_it_as": "Si(CH₃)₃", "ratio_to_the_frozen_removal_energy": 1.88}, "the_kicked_atoms": {"about": "In r²SCAN, before the kick. Bonds are judged by distance, up to 1.25 times the covalent radii's sum, but none is counted between a compound's cations, and only one for an H on a non-metal. Bader's charges scatter by about 0.1 e between like atoms.", "kicked_mass_Da": 73.2, "depth_of_the_Si_under_the_highest_atom_Å": 2.09, "bonds_to_the_rest_Å": {"Si–O": [1.66]}, "bonds_within_the_group_Å": {"Si–C": [1.86, 1.86, 1.86], "C–H": [1.09, 1.09, 1.09, 1.09, 1.09, 1.09, 1.09, 1.09, 1.1]}, "Bader_charges_e": {"the_kicked_Si": 2.89, "the_whole_group": 0.84, "mean_of_the_atoms_that_hold_it": {"O": -1.63}}, "the_slab's_gap_on_these_k_points_eV": 5.7}, "frozen_removal_energy": {"about": "The energy to take the kicked atoms far away with every atom frozen, theirs and the slab's, as single points on the r²SCAN structure. The slab and the free atoms are each neutral, and each the lowest that a few starting spins led to. The other methods start from r²SCAN's electronic states, and only rVV10 has long-range dispersion. Nothing relaxes, so it's more than a desorption energy.", "eV": {"r²SCAN": 6.07, "r²SCAN+rVV10": 6.39, "PBEsol": 6.15, "RPBE": 5.29, "HSE06": 5.91}, "the_methods": "agree that it costs energy", "spread_eV": 1.11, "spread_%_of_r²SCAN's": 18.2, "moments_in_r²SCAN_μB": {"free Si(CH₃)₃": 1, "the slab that is left": 1.0}}, "trials_in_r²SCAN": [{"kick_eV": 8.792, "outcome": "the Si turned back", "after_fs": 115, "steps_calculated": 77, "highest_rise_of_the_group's_centre_Å": 2.2, "drift_of_the_total_energy_%_of_the_kick": 2.7}, {"kick_eV": 10.99, "outcome": "Si(CH₃)₃ comes clear, but would fall back", "after_fs": 259, "steps_calculated": 177, "highest_rise_of_the_group's_centre_Å": 4.18, "kinetic_energy_along_the_normal_eV": 0.05, "binding_that_remains_eV": 0.79, "spare_eV": -0.75, "gained_by_changes_of_spin_state_eV": 0.03, "drift_of_the_total_energy_%_of_the_kick": 0.2}, {"kick_eV": 11.59, "outcome": "Si(CH₃)₃ leaves", "after_fs": 150, "steps_calculated": 106, "highest_rise_of_the_group's_centre_Å": 4.3, "kinetic_energy_along_the_normal_eV": 1.06, "binding_that_remains_eV": 0.64, "spare_eV": 0.33, "gained_by_changes_of_spin_state_eV": 0.03, "drift_of_the_total_energy_%_of_the_kick": 1.6}, {"kick_eV": 11.74, "outcome": "Si(CH₃)₃ leaves", "after_fs": 144, "steps_calculated": 98, "highest_rise_of_the_group's_centre_Å": 4.33, "kinetic_energy_along_the_normal_eV": 1.3, "binding_that_remains_eV": 0.63, "spare_eV": 0.58, "gained_by_changes_of_spin_state_eV": 0.04, "drift_of_the_total_energy_%_of_the_kick": 1.5}], "the_slowest_flight_that_left": {"about": "In r²SCAN, after the kick of 11.59 eV. The rise, the kinetic energy and the pull are along the normal, for the centre of mass of the kicked atoms with any ligands that hung on them, less any that have broken away. Their moment is that within the PAW spheres, which hold only part of it.", "columns": ["fs", "rise_Å", "kinetic_energy_eV", "the_cell's_potential_energy_eV", "pull_back_eV_per_Å", "moment_μB"], "rows": [[10.3, 0.55, 9.85, 1.48, 4.25, 0.0], [20.8, 1.06, 7.76, 2.92, 3.96, 0.0], [31.3, 1.5, 6.09, 4.04, 3.48, 0.0], [44.8, 2.0, 4.48, 5.29, 2.99, 0.0], [61.3, 2.52, 3.02, 6.32, 2.59, 0.0], [80.8, 3.01, 1.98, 7.2, 1.64, 0.0], [104.8, 3.51, 1.36, 8.12, 0.92, 0.0], [133.3, 4.02, 1.11, 8.82, 0.21, 0.19]], "hardest_pull_eV_per_Å": 4.26, "at_a_rise_of_Å": 0.63, "as_Si(CH₃)₃_comes_clear": {"angle_from_the_normal_deg": 29, "kinetic_energy_of_its_sideways_motion_eV": 0.32, "kinetic_energy_of_its_rotation_and_vibration_eV": 0.2, "kinetic_energy_of_the_slab_eV": 1.41, "largest_move_of_an_atom_of_the_slab_Å": 1.64}}, "tests_of_the_method": {"The frozen removal energy in r²SCAN on a shifted 2×2 mesh": {"eV": 6.07, "difference_eV": 0.0, "difference_%": 0.0}}, "structure": {"about": "In Å, with atoms counted from 0.", "cell": [[12.048, 0.0, 0.0], [-0.184, 12.041, 0.0], [0.0, 0.0, 27.5]], "symbols": ["O", "Si", "Si", "Si", "O", "Si", "O", "O", "O", "O", "O", "O", "O", "O", "O", "O", "Si", "Si", "Si", "Si", "Si", "Si", "O", "Si", "O", "O", "O", "O", "O", "O", "O", "O", "O", "Si", "O", "O", "Si", "O", "O", "O", "Si", "O", "Si", "O", "Si", "Si", "Si", "Si", "O", "O", "O", "Si", "O", "O", "O", "O", "Si", "O", "O", "O", "O", "Si", "O", "O", "O", "O", "Si", "O", "Si", "O", "Si", "Si", "O", "Si", "Si", "O", "O", "O", "Si", "O", "H", "H", "O", "O", "H", "H", "H", "H", "O", "O", "H", "O", "H", "O", "H", "O", "Si", "C", "H", "H", "H", "C", "H", "H", "H", "C", "H", "H", "H", "O", "Si", "C", "H", "H", "H", "C", "H", "H", "H", "C", "H", "H", "H", "O", "Si", "C", "H", "H", "H", "C", "H", "H", "H", "C", "H", "H", "H"], "positions": [[8.161, 3.645, 3.092], [6.606, 3.958, 3.436], [6.571, 8.685, 3.449], [0.771, 0.764, 3.654], [7.192, 10.182, 3.744], [9.444, 3.98, 4.027], [5.076, 8.57, 4.086], [7.549, 7.546, 4.092], [5.941, 2.668, 4.148], [2.237, 0.405, 4.21], [6.488, 5.182, 4.481], [9.145, 0.083, 4.704], [11.695, 0.874, 4.784], [9.067, 5.368, 4.81], [3.884, 10.753, 4.875], [9.703, 2.679, 4.951], [7.654, 6.183, 4.968], [7.948, 10.878, 5.0], [10.2, 1.178, 5.301], [4.285, 9.267, 5.312], [3.005, 4.293, 5.33], [3.326, 0.06, 5.346], [8.806, 9.659, 5.647], [5.364, 2.515, 5.668], [4.468, 1.167, 5.663], [2.974, 5.887, 5.467], [2.968, 8.441, 5.835], [4.383, 3.751, 5.983], [1.806, 3.582, 6.162], [6.863, 11.426, 6.101], [7.329, 6.425, 6.535], [5.329, 9.28, 6.562], [2.308, 11.819, 6.685], [2.832, 7.022, 6.576], [6.534, 2.609, 6.806], [10.338, 1.096, 6.908], [9.202, 9.463, 7.211], [4.128, 7.025, 7.569], [10.677, 10.014, 7.491], [11.737, 3.251, 7.582], [1.306, 3.308, 7.683], [9.01, 7.953, 7.716], [7.097, 11.47, 7.705], [9.04, 3.155, 7.819], [4.963, 8.39, 7.91], [7.667, 7.07, 7.973], [10.458, 2.343, 7.952], [7.597, 2.425, 8.021], [1.396, 6.796, 7.3], [7.928, 0.845, 8.085], [8.172, 10.343, 8.1], [2.01, 0.283, 8.143], [1.971, 1.916, 8.229], [0.325, 11.809, 8.38], [6.407, 7.977, 8.496], [1.709, 4.577, 8.643], [11.401, 10.607, 8.808], [5.852, 11.258, 8.715], [3.968, 9.239, 8.856], [7.955, 6.023, 9.153], [2.766, 11.611, 9.263], [1.172, 6.119, 8.768], [7.075, 2.756, 9.524], [0.22, 9.361, 9.361], [10.735, 1.807, 9.445], [10.307, 11.247, 9.851], [3.362, 10.263, 9.955], [11.721, 6.121, 9.387], [5.955, 11.206, 10.362], [9.729, 7.042, 10.825], [10.294, 0.701, 10.534], [8.304, 6.256, 10.742], [2.268, 9.508, 10.889], [7.331, 1.849, 10.869], [1.142, 8.479, 10.366], [4.566, 10.651, 10.947], [6.239, 0.666, 10.917], [8.762, 1.087, 10.923], [11.256, 6.546, 10.914], [0.111, 7.829, 11.424], [5.891, 4.253, 2.189], [6.495, 8.504, 2.0], [0.771, 2.226, 2.933], [0.269, 11.59, 2.618], [10.634, 4.226, 3.212], [2.94, 4.14, 3.884], [1.397, 2.37, 2.221], [11.44, 11.547, 2.236], [1.944, 7.193, 9.733], [7.14, 10.203, 10.846], [7.972, 10.212, 10.352], [7.147, 7.112, 11.484], [6.997, 8.045, 11.272], [8.572, 4.865, 11.476], [7.928, 4.2, 11.769], [11.531, 5.334, 11.911], [11.861, 4.924, 13.481], [10.252, 4.533, 14.323], [9.594, 5.409, 14.312], [9.726, 3.726, 13.807], [10.402, 4.236, 15.366], [0.949, 3.457, 13.39], [0.497, 2.656, 12.798], [1.891, 3.732, 12.905], [1.186, 3.06, 14.382], [0.66, 6.353, 14.326], [0.023, 7.243, 14.346], [0.91, 6.096, 15.361], [1.589, 6.627, 13.816], [11.191, 0.742, 11.861], [11.102, 11.896, 13.278], [0.847, 11.552, 13.61], [0.961, 11.005, 14.553], [1.299, 10.943, 12.823], [1.61, 0.436, 13.692], [10.526, 0.854, 14.651], [10.505, 0.264, 15.574], [11.077, 1.775, 14.855], [9.494, 1.128, 14.411], [10.132, 10.321, 13.073], [10.539, 9.671, 12.293], [10.142, 9.751, 14.009], [9.082, 10.522, 12.832], [7.06, 2.794, 12.153], [5.643, 3.378, 12.88], [6.197, 4.641, 14.12], [6.657, 5.506, 13.634], [5.338, 5.007, 14.693], [6.917, 4.222, 14.83], [4.629, 4.153, 11.528], [5.223, 4.882, 10.966], [4.252, 3.41, 10.818], [3.766, 4.692, 11.932], [4.768, 1.953, 13.686], [3.874, 2.307, 14.211], [4.45, 1.208, 12.951], [5.407, 1.451, 14.42]], "held_atoms": [0, 1, 2, 3, 4, 5, 6, 7, 8, 9, 10, 11, 12, 13, 14, 15, 16, 17, 18, 19, 21, 22, 26, 29, 31, 32, 80, 81, 82, 83, 84, 85, 86, 87], "kicked_atoms": [96, 97, 98, 99, 100, 101, 102, 103, 104, 105, 106, 107, 108], "direction_of_the_kick": [0, 0, 1], "moves_of_over_0.2_Å_by_the_end_of_the_trial_at_11.59_eV": {"O 25": [-0.39, 0.01, 0.21], "O 28": [0.05, -0.03, 0.23], "O 30": [0.21, -0.13, 0.05], "Si 33": [-0.1, 0.02, 0.23], "Si 40": [-0.02, -0.02, 0.22], "O 48": [0.17, -0.13, 0.62], "O 52": [-0.16, -0.12, 0.06], "O 53": [0.12, -0.28, 0.2], "O 54": [0.02, -0.24, -0.03], "O 55": [-0.05, -0.19, 0.41], "Si 56": [-0.08, -0.1, 0.2], "O 59": [0.47, 0.25, 0.16], "O 60": [0.2, 0.05, -0.07], "Si 61": [0.29, -0.11, 0.7], "O 63": [-0.31, -0.12, 0.47], "O 67": [0.8, -0.44, 1.35], "O 69": [0.59, -0.3, 0.43], "Si 71": [0.51, -0.04, 0.18], "O 72": [-0.08, 0.31, 0.01], "Si 74": [-0.02, 0.13, 0.41], "Si 78": [0.5, -0.03, 1.05], "O 79": [0.28, 0.2, 0.67], "O 88": [0.16, 0.19, 0.49], "O 91": [0.61, -0.04, 0.33], "H 92": [0.48, -0.09, 0.27], "O 93": [0.28, -0.17, -0.03], "O 95": [0.32, 0.57, 1.51], "Si 96": [-0.24, 0.78, 5.04], "C 97": [-0.28, 0.85, 3.4], "H 98": [0.27, 0.76, 2.64], "H 99": [0.31, 0.7, 3.4], "H 100": [-1.33, 1.16, 2.97], "C 101": [-0.23, 1.1, 4.24], "H 102": [0.11, 2.18, 3.77], "H 103": [-0.11, 0.89, 4.99], "H 104": [-0.8, 0.46, 3.36], "C 105": [-0.58, 1.15, 4.04], "H 106": [-0.83, 0.9, 3.98], "H 107": [-0.13, 1.8, 3.74], "H 108": [-1.02, 0.91, 3.56], "C 111": [-0.08, 0.21, 0.12], "H 112": [-0.1, 0.24, 0.14], "H 113": [0.05, 0.24, 0.17], "H 114": [-0.19, 0.27, 0.14], "C 115": [-0.17, 0.1, -0.12], "H 116": [0.04, 0.34, -0.02], "H 117": [-0.37, 0.21, -0.41], "H 118": [-0.22, -0.17, -0.04], "H 121": [0.15, -0.1, -0.11], "C 129": [-0.17, -0.08, 0.13], "H 130": [-0.22, 0.02, 0.22], "H 132": [-0.22, -0.19, 0.18], "H 135": [-0.14, -0.11, 0.18]}}, "run_times": ["r²SCAN relaxation in VASP (137 atoms): 1,265 s on 32 vCPUs (AMD EPYC).", "single point in VASP (r²SCAN), 7 runs (124 to 137 atoms): 62 to 2,813 s each on 32 vCPUs (AMD EPYC, Intel Xeon).", "single points of a free atom or molecule in VASP, in several spin states (r²SCAN), 4 runs (13 atoms): 109 to 163 s each on 16 vCPUs (AMD EPYC, Intel Xeon).", "a leg of a r²SCAN trajectory in VASP, 12 runs (137 atoms): 1,134 to 5,710 s each on 32 vCPUs (AMD EPYC, Intel Xeon).", "single points in VASP (r²SCAN, r²SCAN+rVV10, PBEsol, RPBE), 2 runs (124 to 137 atoms): 151 to 755 s each on 32 vCPUs (AMD EPYC, Intel Xeon).", "single points of a free atom or molecule in VASP, in several spin states (r²SCAN, r²SCAN+rVV10, PBEsol, RPBE) (13 atoms): 193 s on 16 vCPUs (AMD EPYC).", "r²SCAN single point in VASP, with Bader's charges by critic2 (137 atoms): 113 s on 32 vCPUs (AMD EPYC).", "single points in VASP (r²SCAN, HSE06), 2 runs (124 to 137 atoms): 504 to 993 s each on 32 vCPUs (AMD EPYC).", "single points of a free atom or molecule in VASP, in several spin states (r²SCAN, HSE06) (13 atoms): 209 s on 16 vCPUs (AMD EPYC)."]}